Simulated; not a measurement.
{"formula": "Bi3Ru3O11", "space_group": "Pn-3", "property": "vacancy", "of": {"defect": "O vacancy", "site": ["O", "8e", 0.1475, 0.1475, 0.1475], "charge": 0}, "method": {"name": "r²SCAN supercell, relaxed in a fixed cell", "program": "dft", "known_error": "In 25 pure metals the vacancy's energy was 0.3 eV from the measured one on average and up to 1.1 eV off, and O's in twelve oxides 0.8 eV and up to 1.9; no alloy or metallic compound was checked, and of magnetic compounds only two oxides, whose O vacancies were 0.3 and 0.9 eV too high."}, "notes": ["It is in a ferrimagnetic supercell of 68 atoms that repeats every 9.3 Å.", "In the compound the chemical potential of O is at most its element's, and wherever it is lower, the vacancy costs less by as much.", "An element's sites are numbered in the order in which the structure lists them.", "The values leave out spin–orbit coupling.", "The remaining notes are on the crystal's structure and ground state.", "Without a U, r²SCAN can turn an insulating oxide or halide with moments into a metal.", "The magnetic orders were compared without spin–orbit coupling, which is strong on Ru, and can change which is lowest.", "r²SCAN can give a metal moments that are too large, or that the real one lacks, and can choose the wrong order."], "caution": "Some of these results are doubtful; see the notes after them.", "structure": {"origin_choice": 2, "cell": {"a": 9.312}, "sites": [["Bi", "4b", 0, 0, 0], ["Bi", "8e", 0.3837, 0.3837, 0.3837], ["Ru", "12g", 0.113, 0.75, 0.25], ["O", "8e", 0.1475, 0.1475, 0.1475], ["O", "12f", 0.59, 0.25, 0.25], ["O", "24h", 0.0364, 0.1002, 0.7561]], "relaxed_in": "r²SCAN", "starting_structure": "a measured one from the Crystallography Open Database"}, "values": {"formation_energy_with_its_atom_put_in_its_element_eV": 2.19, "the_same_with_no_atom_moved_eV": 3.64, "element_as": "O₂ molecules", "change_of_net_moment_muB": null}, "ground_state": {"method": "r²SCAN", "program": "dft", "energy_above_hull_meV_per_atom": 0, "magnetic_order": "ferrimagnetic", "kind_of_order_is_decided_in_this_method": false}, "notes_on_the_results": {"notes": ["Of the sites that DFT relaxed, the cheapest is O1.", "Relaxing moves the nearest atoms: 4 Bi by 0.14 to 0.38 Å outwards; 3 O by 0.09 Å inwards.", "It changes the crystal's net moment by −1.72 μB. The supercell loses most of its net moment, so a lone defect's effect on the moment may be very different.", "A learned potential (PET-OMat) gave DFT its first guesses, and found no other low minimum by pushing the atoms around this vacancy. From the undistorted crystal, DFT reached the same energy. Also relaxed: another O1, 0.01 eV higher (its largest move is Bi's 0.41 Å); O2, 0.60 eV higher (its largest move is Bi's 0.17 Å); another O2, 0.61 eV higher (its largest move is Bi's 0.14 Å). Part of that comparison is only on the relaxation's coarser k-points. Further sites were relaxed only with that potential, which puts O3, another O3, a third O3 and a fourth O3 higher, though it can misrank them.", "The remaining notes are on the crystal's structure and ground state.", "One compound that might be among its lowest competing phases, Bi₁₅Ru₁₆O₅₅ (from the Materials Project, space group Cm, with 172 atoms in its primitive cell), went uncalculated, so the energy above the hull may be too low.", "The magnetic order is undecided, since the lowest states are too close to rank with confidence.", "In its magnetic order, a distortion shifts atoms by up to 0.03 Å, which is averaged out in the structure that is given."]}, "run_times": {"this_property": ["The learned potential PET-OMat, relaxations of a supercell with a vacancy (67 atoms, 8 defect positions): 65 s on 16 vCPUs (Intel Xeon).", "r²SCAN relaxation in a fixed cell, 11 runs (3×3×3 k-mesh, spin-polarised): from 2.1 min to 8.1 min (both of those: 67 atoms, 8 steps) on 16 vCPUs (AMD EPYC), summing to 52 min.", "r²SCAN single point, 7 runs (spin-polarised): from 33 s (68 atoms, 3×3×3 k-mesh) to 6.0 min (67 atoms, 196 k-points) on 16 vCPUs (AMD EPYC), summing to 19 min.", "r²SCAN single point (67 atoms, 196 k-points, spin-polarised): 10 min on 32 vCPUs (AMD EPYC).", "Together these used 25 vCPU-hours.", "Its runs, timed or not, include those on the perfect crystal, but not any shared ones behind its element's energy."]}}